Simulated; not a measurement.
{"formula": "Tl3VS4", "space_group": "I-43m", "property": "relaxed structure and ground state", "method": {"name": "RPBE", "program": "dft", "in_general": "The crystal is relaxed with density functional theory in a plane-wave PAW code, using RPBE, a GGA functional, with spin. DFT starts from a learned potential's guess (PET-MAD or PET-OMat) where that lies near the starting structure, and from the starting structure too where the guess goes far. A few collinear magnetic orders are tried wherever a moment survives, and the relaxation keeps the starting symmetry unless such an order lowers it. All this is at 0 K, for perfectly ordered crystals, without zero-point energy, spin–orbit coupling, a Hubbard U or long-range dispersion forces.", "caveats": ["Spin–orbit coupling, which is left out, may narrow this gap. In our tests on 202 insulators with thallium, pooled over methods from PBE and r²SCAN to hybrids and G₀W₀, it took 0.15 eV off the gap in the median, and up to 1.0."]}, "structure": {"cell": {"a": 7.909}, "sites": [["Tl", "6b", 0, 0.5, 0.5], ["V", "2a", 0, 0, 0], ["S", "8c", 0.159, 0.159, 0.159]], "relaxed_in": "RPBE", "starting_structure": "a measured one from the Crystallography Open Database", "before_relaxation": {"space_group": "I-43m", "cell": {"a": 7.504}, "sites": [["Tl", "6b", 0, 0.5, 0.5], ["V", "2a", 0, 0, 0], ["S", "8c", 0.167, 0.167, 0.167]]}}, "values": {"volume_Å3_per_atom": 30.92, "density_g_per_cm3": 5.32, "formation_energy_eV_per_atom": -0.63, "band_gap_eV": 1.96, "least_direct_gap_eV": 2.01, "magnetic_order": "none"}, "measured": ["Measured at an unlisted temperature: a = 7.504 Å (Comptes Rendus Hebdomadaires des Seances de l'Academie des Sciences, Serie C, Sciences Chimiques 287, 47, 1978; COD 1530958). The relaxed volume is 17.1% larger. In the measured cell, the relaxed fractional coordinates put every atom within 0.11 Å of its measured place."], "notes_on_the_results": {"notes": ["Relaxed Tl₃VS₄: space group I-43m, 8 atoms in the primitive cell, 30.92 Å³ per atom, 5.32 g/cm³", "Neighbours: Tl has 4 S at 3.23 Å [TlS₄, with angles of 67 and 134°]. V has 4 S at 2.18 Å [VS₄ tetrahedron]. S has 1 V at 2.18 Å and 3 Tl at 3.23 Å. The shortest Tl–Tl distance is 3.95 Å and Tl–V 3.95 Å.", "Formation energy: −0.630 eV per atom, from hcp Tl (space group P6_3/mmc), bcc V (space group Im-3m) and orthorhombic S₈ (space group Fddd).", "Magnetism: no moments survive from a start with parallel spins.", "Band gap (RPBE): 1.96 eV, indirect, from H to N. The least direct gap is 2.01 eV, at N. Spin–orbit coupling, which is left out, may narrow this gap. In our tests on 202 insulators with thallium, pooled over methods from PBE and r²SCAN to hybrids and G₀W₀, it took 0.15 eV off the gap in the median, and up to 1.0."]}, "run_times": {"this_calculation": ["RPBE single point (8 atoms, 4×4×4 k-mesh, spin-polarised): 8 s on 4 vCPUs (AMD EPYC).", "RPBE relaxation, 2 runs (8 atoms): 7 s (6×6×6 k-mesh, 2 steps) and 8 s (4×4×4 k-mesh, 6 steps) on 4 vCPUs (AMD EPYC).", "RPBE single point with band energies, 2 runs (8 atoms, 32 k-points): 4 s (bands at 7 k-points) and 5 s (bands at 19 k-points) on 4 vCPUs (AMD EPYC).", "Together these used 2.1 vCPU-minutes."]}}